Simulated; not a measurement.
{"material": "amorphous Al₀.₉Hf₀.₁O₁.₁₃N₀.₂₈ on GaN", "family": "amorphous insulators on GaN and silicon carbide", "design": {"channel": "GaN", "host": "Al", "guest": "Hf", "share": 0.1, "nitrogen": 0.2}, "what": "one periodic stack of amorphous Al₀.₉Hf₀.₁O₁.₁₃N₀.₂₈ and GaN(0001), with two interfaces", "formula": "Al49Ga120Hf5H18N137O67", "method": "Quenched from the melt with the learned potential PET-MAD, and partly relaxed in r²SCAN with the channel's inner planes held. The barriers use this stack's line-up, HSE06 edges for the channel, and dielectric-dependent PBE0 edges for the vibrating glass. The channel is two mirrored halves, whose backs are capped with hydrogen and face each other across a gap.", "check_against_measurements": {"summary": "Barriers for holes were compared with 18 photoemission values from three groups, mostly of simple oxides on GaN. A change of insulator within one group's values was 0.63 eV off, against 1.03 eV for predicting no change, but among the metal oxides alone it was hardly better than predicting no change. Barriers for electrons failed the same check (1.6 eV off, no better than no change), and oxynitrides, the interface's own dipole and the other properties are unchecked.", "properties": {"barrier for holes": {"bar": "missed, with an error in a change of 0.63 eV, where 0.5 was allowed and predicting no change gives 1.03", "least_change_taken_as_resolved": "0.65 eV"}}, "failed": {"barrier for electrons": "an error in a change of 1.63 eV, against a bar of 0.50 and 1.60 for predicting no change"}}, "known_limit": "Against 12 measured cases on GaN and SiC, ten of this method's conduction edges were within about 0.8 eV, as often high as low. MgO's was about 3 eV too low, and that of an oxide of Al and Ti 1.5 eV too high. So a change in the barrier for electrons between insulators was no better than predicting none.", "caveats": ["By our own rule, a cell is partly crystallised if its cations' strongest Bragg peak is over half a perfect crystal's. Glassy ones have 0.15 to 0.4 of it, and some lie between.", "The hybrid's gaps of these glasses can miss those of real films by about 2 eV either way. Silica's is 9.9 eV against a measured 8.9 (Afanas'ev and Stesmans, 2000), and MgO's barriers on GaN are 2.3 eV for holes and 0.1 for electrons, against a measured 1.2 and 2.8 (Supardan and colleagues, 2019)."], "against_photoemission": "This very pair wasn't compared. In the check's Al₂O₃ on GaN, the insulator's conduction edge over the channel's valence edge is 0.13 eV above the median of 3 series of measurements (whose values span 0.8 eV), and the barrier for holes is within 0.1 eV of the median of 2 series of measurements (whose values span 0.8 eV). Nitrogen moves the valence edge, and this design may miss by another amount.", "quench_ps": 13.8, "partly_crystallised": false, "strongest_bragg_peak_of_the_cations": 0.357, "barriers_ev": {"electrons": 2.345, "holes": 0.209}, "r2scan_gap_at_one_k_point_ev": 0.606, "largest_force_left_ev_angstrom": 0.122, "structure_from_learned_potential": {"lattice_angstrom": [[9.567, 5.524, 0.0], [-9.567, 5.524, 0.0], [0.0, 0.0, 45.983]], "sites_fractional": [["Ga", 0.9998, 0.4974, 0.6114], ["Ga", 0.1654, 0.8327, 0.6092], ["Ga", 0.9947, 0.9928, 0.6074], ["Ga", 0.1621, 0.3232, 0.6104], ["Ga", 0.3281, 0.6599, 0.611], ["Ga", 0.3279, 0.1663, 0.6096], ["Ga", 0.5004, 0.4999, 0.6101], ["Ga", 0.661, 0.8313, 0.6097], ["Ga", 0.4943, 0.0001, 0.6078], ["Ga", 0.6653, 0.3358, 0.6129], ["Ga", 0.8342, 0.6666, 0.6087], ["Ga", 0.8262, 0.1624, 0.6129], ["N", 0.1648, 0.6647, 0.5962], ["N", 0.3293, 0.0009, 0.5955], ["N", 0.1615, 0.1604, 0.595], ["N", 0.3304, 0.4937, 0.5966], ["N", 0.4929, 0.8301, 0.5959], ["N", 0.4967, 0.3319, 0.5969], ["N", 0.6665, 0.667, 0.596], ["N", 0.8284, 0.9962, 0.5959], ["N", 0.6643, 0.169, 0.5972], ["N", 0.8348, 0.4991, 0.5968], ["N", 0.9991, 0.8299, 0.5949], ["N", 0.9955, 0.3286, 0.5974], ["Ga", 0.1664, 0.666, 0.5539], ["Ga", 0.3327, 0.0002, 0.5532], ["Ga", 0.1665, 0.1665, 0.5531], ["Ga", 0.333, 0.4992, 0.554], ["Ga", 0.4988, 0.8325, 0.5535], ["Ga", 0.5002, 0.3332, 0.5542], ["Ga", 0.6667, 0.667, 0.5535], ["Ga", 0.8322, 0.9999, 0.5536], ["Ga", 0.6675, 0.168, 0.5543], ["Ga", 0.8339, 0.4993, 0.5541], ["Ga", 0.0001, 0.8328, 0.5528], ["Ga", 0.9991, 0.3326, 0.5546], ["N", 0.0, 0.5, 0.5398], ["N", 0.1667, 0.8333, 0.5398], ["N", 0.0, 0.0, 0.5398], ["N", 0.1667, 0.3333, 0.5398], ["N", 0.3333, 0.6667, 0.5398], ["N", 0.3333, 0.1667, 0.5398], ["N", 0.5, 0.5, 0.5398], ["N", 0.6667, 0.8333, 0.5398], ["N", 0.5, 0.0, 0.5398], ["N", 0.6667, 0.3333, 0.5398], ["N", 0.8333, 0.6667, 0.5398], ["N", 0.8333, 0.1667, 0.5398], ["Ga", 0.0, 0.5, 0.4972], ["Ga", 0.1667, 0.8333, 0.4972], ["Ga", 0.0, 0.0, 0.4972], ["Ga", 0.1667, 0.3333, 0.4972], ["Ga", 0.3333, 0.6667, 0.4972], ["Ga", 0.3333, 0.1667, 0.4972], ["Ga", 0.5, 0.5, 0.4972], ["Ga", 0.6667, 0.8333, 0.4972], ["Ga", 0.5, 0.0, 0.4972], ["Ga", 0.6667, 0.3333, 0.4972], ["Ga", 0.8333, 0.6667, 0.4972], ["Ga", 0.8333, 0.1667, 0.4972], ["N", 0.1667, 0.6667, 0.4833], ["N", 0.3333, 1.0, 0.4833], ["N", 0.1667, 0.1667, 0.4833], ["N", 0.3333, 0.5, 0.4833], ["N", 0.5, 0.8333, 0.4833], ["N", 0.5, 0.3333, 0.4833], ["N", 0.6667, 0.6667, 0.4833], ["N", 0.8333, 1.0, 0.4833], ["N", 0.6667, 0.1667, 0.4833], ["N", 0.8333, 0.5, 0.4833], ["N", 0.0, 0.8333, 0.4833], ["N", 1.0, 0.3333, 0.4833], ["Ga", 0.1667, 0.6667, 0.4407], ["Ga", 0.3333, 1.0, 0.4407], ["Ga", 0.1667, 0.1667, 0.4407], ["Ga", 0.3333, 0.5, 0.4407], ["Ga", 0.5, 0.8333, 0.4407], ["Ga", 0.5, 0.3333, 0.4407], ["Ga", 0.6667, 0.6667, 0.4407], ["Ga", 0.8333, 1.0, 0.4407], ["Ga", 0.6667, 0.1667, 0.4407], ["Ga", 0.8333, 0.5, 0.4407], ["Ga", 0.0, 0.8333, 0.4407], ["Ga", 1.0, 0.3333, 0.4407], ["N", 0.0, 0.5, 0.4268], ["N", 0.1667, 0.8333, 0.4268], ["N", 0.0, 0.0, 0.4268], ["N", 0.1667, 0.3333, 0.4268], ["N", 0.3333, 0.6667, 0.4268], ["N", 0.3333, 0.1667, 0.4268], ["N", 0.5, 0.5, 0.4268], ["N", 0.6667, 0.8333, 0.4268], ["N", 0.5, 0.0, 0.4268], ["N", 0.6667, 0.3333, 0.4268], ["N", 0.8333, 0.6667, 0.4268], ["N", 0.8333, 0.1667, 0.4268], ["Ga", 0.0, 0.5, 0.3842], ["Ga", 0.1667, 0.8333, 0.3842], ["Ga", 0.0, 0.0, 0.3842], ["Ga", 0.1667, 0.3333, 0.3842], ["Ga", 0.3333, 0.6667, 0.3842], ["Ga", 0.3333, 0.1667, 0.3842], ["Ga", 0.5, 0.5, 0.3842], ["Ga", 0.6667, 0.8333, 0.3842], ["Ga", 0.5, 0.0, 0.3842], ["Ga", 0.6667, 0.3333, 0.3842], ["Ga", 0.8333, 0.6667, 0.3842], ["Ga", 0.8333, 0.1667, 0.3842], ["N", 0.1667, 0.6667, 0.3703], ["N", 0.3333, 1.0, 0.3703], ["N", 0.1667, 0.1667, 0.3703], ["N", 0.3333, 0.5, 0.3703], ["N", 0.5, 0.8333, 0.3703], ["N", 0.5, 0.3333, 0.3703], ["N", 0.6667, 0.6667, 0.3703], ["N", 0.8333, 1.0, 0.3703], ["N", 0.6667, 0.1667, 0.3703], ["N", 0.8333, 0.5, 0.3703], ["N", 0.0, 0.8333, 0.3703], ["N", 1.0, 0.3333, 0.3703], ["H", 0.3333, 1.0, 0.3481], ["H", 0.1667, 0.1667, 0.3481], ["H", 0.3333, 0.5, 0.3481], ["H", 0.5, 0.8333, 0.3481], ["H", 0.6667, 0.6667, 0.3481], ["H", 0.6667, 0.1667, 0.3481], ["H", 0.8333, 0.5, 0.3481], ["H", 0.0, 0.8333, 0.3481], ["H", 1.0, 0.3333, 0.3481], ["Ga", 0.0013, 0.5045, 0.0013], ["Ga", 0.1722, 0.8391, 0.9987], ["Ga", 0.0072, 0.0082, 0.0004], ["Ga", 0.1723, 0.349, 0.0001], ["Ga", 0.3421, 0.6813, 0.0], ["Ga", 0.3386, 0.1686, 0.0013], ["Ga", 0.4984, 0.4982, 0.0011], ["Ga", 0.6765, 0.8368, 0.0016], ["Ga", 0.5114, 0.0083, 0.0013], ["Ga", 0.6767, 0.3389, 0.0017], ["Ga", 0.838, 0.672, 0.0017], ["Ga", 0.8401, 0.1698, 0.9998], ["N", 0.1706, 0.6717, 0.013], ["N", 0.34, 0.0017, 0.014], ["N", 0.1738, 0.1788, 0.0129], ["N", 0.3388, 0.5121, 0.0138], ["N", 0.5108, 0.8408, 0.0148], ["N", 0.5055, 0.3352, 0.0148], ["N", 0.6672, 0.6656, 0.014], ["N", 0.8404, 0.0051, 0.0142], ["N", 0.6768, 0.1727, 0.015], ["N", 0.8389, 0.5074, 0.0155], ["N", 0.0067, 0.8405, 0.0137], ["N", 0.003, 0.3379, 0.014], ["Ga", 0.1674, 0.6677, 0.0562], ["Ga", 0.3341, 0.9997, 0.0565], ["Ga", 0.1677, 0.1685, 0.0562], ["Ga", 0.3341, 0.5018, 0.0566], ["Ga", 0.5013, 0.8342, 0.0569], ["Ga", 0.5008, 0.3334, 0.0569], ["Ga", 0.6665, 0.6662, 0.0568], ["Ga", 0.8343, 0.001, 0.0568], ["Ga", 0.6681, 0.1673, 0.057], ["Ga", 0.8339, 0.5007, 0.0573], ["Ga", 0.0014, 0.8344, 0.0564], ["Ga", 0.0001, 0.3336, 0.0566], ["N", 0.0, 0.5, 0.0704], ["N", 0.1667, 0.8333, 0.0704], ["N", 0.0, 0.0, 0.0704], ["N", 0.1667, 0.3333, 0.0704], ["N", 0.3333, 0.6667, 0.0704], ["N", 0.3333, 0.1667, 0.0704], ["N", 0.5, 0.5, 0.0704], ["N", 0.6667, 0.8333, 0.0704], ["N", 0.5, 0.0, 0.0704], ["N", 0.6667, 0.3333, 0.0704], ["N", 0.8333, 0.6667, 0.0704], ["N", 0.8333, 0.1667, 0.0704], ["Ga", 0.0, 0.5, 0.113], ["Ga", 0.1667, 0.8333, 0.113], ["Ga", 0.0, 0.0, 0.113], ["Ga", 0.1667, 0.3333, 0.113], ["Ga", 0.3333, 0.6667, 0.113], ["Ga", 0.3333, 0.1667, 0.113], ["Ga", 0.5, 0.5, 0.113], ["Ga", 0.6667, 0.8333, 0.113], ["Ga", 0.5, 0.0, 0.113], ["Ga", 0.6667, 0.3333, 0.113], ["Ga", 0.8333, 0.6667, 0.113], ["Ga", 0.8333, 0.1667, 0.113], ["N", 0.1667, 0.6667, 0.1269], ["N", 0.3333, 1.0, 0.1269], ["N", 0.1667, 0.1667, 0.1269], ["N", 0.3333, 0.5, 0.1269], ["N", 0.5, 0.8333, 0.1269], ["N", 0.5, 0.3333, 0.1269], ["N", 0.6667, 0.6667, 0.1269], ["N", 0.8333, 1.0, 0.1269], ["N", 0.6667, 0.1667, 0.1269], ["N", 0.8333, 0.5, 0.1269], ["N", 0.0, 0.8333, 0.1269], ["N", 1.0, 0.3333, 0.1269], ["Ga", 0.1667, 0.6667, 0.1694], ["Ga", 0.3333, 1.0, 0.1694], ["Ga", 0.1667, 0.1667, 0.1694], ["Ga", 0.3333, 0.5, 0.1694], ["Ga", 0.5, 0.8333, 0.1694], ["Ga", 0.5, 0.3333, 0.1694], ["Ga", 0.6667, 0.6667, 0.1694], ["Ga", 0.8333, 1.0, 0.1694], ["Ga", 0.6667, 0.1667, 0.1694], ["Ga", 0.8333, 0.5, 0.1694], ["Ga", 0.0, 0.8333, 0.1694], ["Ga", 1.0, 0.3333, 0.1694], ["N", 0.0, 0.5, 0.1834], ["N", 0.1667, 0.8333, 0.1834], ["N", 0.0, 0.0, 0.1834], ["N", 0.1667, 0.3333, 0.1834], ["N", 0.3333, 0.6667, 0.1834], ["N", 0.3333, 0.1667, 0.1834], ["N", 0.5, 0.5, 0.1834], ["N", 0.6667, 0.8333, 0.1834], ["N", 0.5, 0.0, 0.1834], ["N", 0.6667, 0.3333, 0.1834], ["N", 0.8333, 0.6667, 0.1834], ["N", 0.8333, 0.1667, 0.1834], ["Ga", 0.0, 0.5, 0.2259], ["Ga", 0.1667, 0.8333, 0.2259], ["Ga", 0.0, 0.0, 0.2259], ["Ga", 0.1667, 0.3333, 0.2259], ["Ga", 0.3333, 0.6667, 0.2259], ["Ga", 0.3333, 0.1667, 0.2259], ["Ga", 0.5, 0.5, 0.2259], ["Ga", 0.6667, 0.8333, 0.2259], ["Ga", 0.5, 0.0, 0.2259], ["Ga", 0.6667, 0.3333, 0.2259], ["Ga", 0.8333, 0.6667, 0.2259], ["Ga", 0.8333, 0.1667, 0.2259], ["N", 0.1667, 0.6667, 0.2398], ["N", 0.3333, 1.0, 0.2398], ["N", 0.1667, 0.1667, 0.2398], ["N", 0.3333, 0.5, 0.2398], ["N", 0.5, 0.8333, 0.2398], ["N", 0.5, 0.3333, 0.2398], ["N", 0.6667, 0.6667, 0.2398], ["N", 0.8333, 1.0, 0.2398], ["N", 0.6667, 0.1667, 0.2398], ["N", 0.8333, 0.5, 0.2398], ["N", 0.0, 0.8333, 0.2398], ["N", 1.0, 0.3333, 0.2398], ["H", 0.3333, 1.0, 0.262], ["H", 0.1667, 0.1667, 0.262], ["H", 0.3333, 0.5, 0.262], ["H", 0.5, 0.8333, 0.262], ["H", 0.6667, 0.6667, 0.262], ["H", 0.6667, 0.1667, 0.262], ["H", 0.8333, 0.5, 0.262], ["H", 0.0, 0.8333, 0.262], ["H", 1.0, 0.3333, 0.262], ["O", 0.5939, 0.2392, 0.7124], ["Al", 0.1966, 0.3642, 0.8266], ["O", 0.8332, 0.6649, 0.9612], ["O", 0.2076, 0.3258, 0.7597], ["Al", 0.2313, 0.2158, 0.6769], ["Hf", 0.2838, 0.8106, 0.9279], ["O", 0.6195, 0.4643, 0.8086], ["N", 0.188, 0.6124, 0.9139], ["Al", 0.2044, 0.2328, 0.8835], ["O", 0.598, 0.0699, 0.7561], ["O", 0.7269, 0.5569, 0.7019], ["Al", 0.9114, 0.0449, 0.7221], ["O", 0.9027, 0.2729, 0.7731], ["O", 0.1222, 0.7798, 0.871], ["O", 0.1697, 0.4547, 0.704], ["Al", 0.1829, 0.0379, 0.9382], ["Hf", 0.3512, 0.4671, 0.7243], ["Al", 0.409, 0.189, 0.7203], ["N", 0.3104, 0.6308, 0.6527], ["O", 0.8983, 0.4277, 0.711], ["N", 0.3094, 0.0165, 0.7035], ["O", 0.3662, 0.2777, 0.8696], ["O", 0.611, 0.823, 0.6496], ["N", 0.0849, 0.0637, 0.8638], ["Al", 0.0416, 0.2354, 0.7753], ["Al", 0.7172, 0.0241, 0.8376], ["O", 0.4472, 0.4336, 0.9626], ["Al", 0.6909, 0.699, 0.8425], ["N", 0.533, 0.3619, 0.9119], ["Al", 0.5293, 0.6833, 0.7783], ["Hf", 0.8432, 0.8202, 0.932], ["Al", 0.1808, 0.6884, 0.6642], ["O", 0.8431, 0.6845, 0.6501], ["O", 0.6862, 0.8374, 0.9606], ["Hf", 0.5015, 0.199, 0.8853], ["O", 0.8519, 0.1771, 0.9585], ["O", 0.8816, 0.568, 0.91], ["Al", 0.2787, 0.566, 0.8865], ["O", 0.9766, 0.5017, 0.9609], ["O", 0.1736, 0.4941, 0.8159], ["O", 0.4098, 0.9702, 0.8006], ["O", 0.0579, 0.1998, 0.8128], ["O", 0.6123, 0.8438, 0.7562], ["O", 0.1705, 0.7241, 0.8144], ["O", 0.1662, 0.6972, 0.7024], ["O", 0.9961, 0.4923, 0.8631], ["O", 0.786, 0.6892, 0.7568], ["N", 0.724, 0.8742, 0.8596], ["O", 0.295, 0.0068, 0.9116], ["Al", 0.8246, 0.7266, 0.7209], ["Al", 0.629, 0.9851, 0.6622], ["N", 0.1767, 0.2097, 0.9232], ["O", 0.5758, 0.9484, 0.699], ["Al", 0.9986, 0.8321, 0.6648], ["O", 0.047, 0.1197, 0.6962], ["O", 0.7389, 0.4271, 0.7563], ["Al", 0.158, 0.4506, 0.6653], ["N", 0.4838, 0.5049, 0.7624], ["Al", 0.5084, 0.3158, 0.9488], ["Al", 0.7412, 0.4135, 0.7177], ["Al", 0.1769, 0.8509, 0.7185], ["O", 0.3058, 0.1444, 0.6505], ["O", 0.6711, 0.3819, 0.6506], ["Al", 0.6363, 0.1058, 0.7193], ["Al", 0.5527, 0.8639, 0.9478], ["Al", 0.8993, 0.4357, 0.772], ["Al", 0.2149, 0.7066, 0.7769], ["O", 0.8697, 0.01, 0.9123], ["O", 0.3484, 0.1586, 0.961], ["O", 0.61, 0.3253, 0.8519], ["O", 0.3792, 0.5117, 0.9084], ["Al", 0.1597, 0.9503, 0.8809], ["Al", 0.6964, 0.1862, 0.944], ["Al", 0.2981, 0.0141, 0.779], ["Al", 0.831, 0.5145, 0.9448], ["O", 0.626, 0.711, 0.8093], ["O", 0.5684, 0.0237, 0.9617], ["Al", 0.1579, 0.1168, 0.8246], ["O", 0.9351, 0.0666, 0.7601], ["O", 0.9864, 0.3127, 0.9133], ["Al", 0.5255, 0.9255, 0.7801], ["Al", 0.4825, 0.3827, 0.8389], ["N", 0.6828, 0.3393, 0.9604], ["Al", 0.7505, 0.4642, 0.8304], ["O", 0.1671, 0.3738, 0.8679], ["O", 0.5362, 0.5432, 0.6505], ["O", 0.7899, 0.8664, 0.7116], ["N", 0.0791, 0.5577, 0.7589], ["N", 0.8072, 0.1181, 0.653], ["Hf", 0.3293, 0.869, 0.8393], ["Al", 0.9842, 0.1567, 0.9342], ["Al", 0.6093, 0.822, 0.7181], ["O", 0.4965, 0.8568, 0.9121], ["Al", 0.9542, 0.627, 0.8763], ["O", 0.1764, 0.0029, 0.8034], ["O", 0.0434, 0.5148, 0.6521], ["O", 0.0119, 0.0166, 0.9601], ["Al", 0.3299, 0.0056, 0.6648], ["O", 0.3283, 0.0249, 0.8591], ["N", 0.3616, 0.3133, 0.7045], ["N", 0.1655, 0.8384, 0.6513], ["O", 0.3736, 0.1821, 0.7603], ["O", 0.2271, 0.8598, 0.7564], ["O", 0.4826, 0.0037, 0.6492], ["Al", 0.6854, 0.5327, 0.6641], ["Al", 0.0529, 0.5436, 0.824], ["Al", 0.7782, 0.0959, 0.7648], ["O", 0.9877, 0.9761, 0.6486], ["O", 0.5483, 0.9746, 0.8527], ["O", 0.8201, 0.6288, 0.8519], ["O", 0.6394, 0.1713, 0.9085], ["N", 0.1412, 0.2876, 0.6517], ["N", 0.4888, 0.6512, 0.705], ["Al", 0.5477, 0.5225, 0.8978], ["O", 0.3746, 0.7154, 0.8639], ["Al", 0.0713, 0.5272, 0.7207], ["O", 0.3932, 0.7381, 0.7824], ["Al", 0.3545, 0.3271, 0.7768], ["Al", 0.9685, 0.1224, 0.6621], ["Al", 0.6652, 0.5291, 0.7717], ["Al", 0.8974, 0.0141, 0.8739], ["Al", 0.3031, 0.3876, 0.9378], ["O", 0.1845, 0.8613, 0.9587], ["O", 0.3781, 0.753, 0.9615], ["O", 0.035, 0.8961, 0.9135], ["Al", 0.0771, 0.4648, 0.9364], ["Al", 0.9765, 0.3294, 0.8748], ["O", 0.8671, 0.1576, 0.8599], ["N", 0.3221, 0.308, 0.8165], ["O", 0.6847, 0.687, 0.9099], ["O", 0.6952, 0.0185, 0.8003], ["Al", 0.4821, 0.6598, 0.6661], ["O", 0.9991, 0.8118, 0.7045], ["O", 0.802, 0.1199, 0.7241], ["N", 0.8822, 0.4628, 0.81], ["O", 0.1756, 0.4068, 0.9597], ["Al", 0.5494, 0.8448, 0.8758], ["O", 0.5463, 0.5472, 0.8595]]}, "structure_after_r2scan": {"lattice_angstrom": [[9.567, 5.524, 0.0], [-9.567, 5.524, 0.0], [0.0, 0.0, 45.983]], "sites_fractional": [["Ga", 0.9989, 0.4959, 0.6112], ["Ga", 0.1642, 0.831, 0.6092], ["Ga", 0.9939, 0.9915, 0.6076], ["Ga", 0.1611, 0.3216, 0.6105], ["Ga", 0.3272, 0.6585, 0.6111], ["Ga", 0.3269, 0.1648, 0.6097], ["Ga", 0.4995, 0.4987, 0.61], ["Ga", 0.6603, 0.83, 0.6097], ["Ga", 0.4933, 0.9988, 0.6079], ["Ga", 0.6643, 0.3346, 0.6125], ["Ga", 0.8328, 0.6651, 0.6088], ["Ga", 0.825, 0.1607, 0.6127], ["N", 0.1641, 0.6634, 0.596], ["N", 0.3284, 0.9996, 0.5954], ["N", 0.1607, 0.159, 0.595], ["N", 0.3296, 0.4925, 0.5966], ["N", 0.4925, 0.8293, 0.5958], ["N", 0.4954, 0.3306, 0.5967], ["N", 0.6657, 0.6661, 0.5959], ["N", 0.8277, 0.9946, 0.5957], ["N", 0.6631, 0.1677, 0.597], ["N", 0.8343, 0.4984, 0.5967], ["N", 0.9979, 0.8286, 0.5949], ["N", 0.9948, 0.3275, 0.5972], ["Ga", 0.1664, 0.6659, 0.5539], ["Ga", 0.3327, 0.0002, 0.5533], ["Ga", 0.1664, 0.1664, 0.5532], ["Ga", 0.3329, 0.499, 0.5541], ["Ga", 0.4987, 0.8324, 0.5537], ["Ga", 0.4998, 0.3331, 0.5542], ["Ga", 0.6667, 0.6671, 0.5536], ["Ga", 0.8322, 0.9997, 0.5537], ["Ga", 0.6674, 0.1679, 0.5544], ["Ga", 0.834, 0.4994, 0.5542], ["Ga", 0.9999, 0.8327, 0.553], ["Ga", 0.999, 0.3324, 0.5546], ["N", 0.0, 0.5, 0.5398], ["N", 0.1667, 0.8333, 0.5398], ["N", 0.0, 0.0, 0.5398], ["N", 0.1667, 0.3333, 0.5398], ["N", 0.3333, 0.6667, 0.5398], ["N", 0.3333, 0.1667, 0.5398], ["N", 0.5, 0.5, 0.5398], ["N", 0.6667, 0.8333, 0.5398], ["N", 0.5, 0.0, 0.5398], ["N", 0.6667, 0.3333, 0.5398], ["N", 0.8333, 0.6667, 0.5398], ["N", 0.8333, 0.1667, 0.5398], ["Ga", 0.0, 0.5, 0.4972], ["Ga", 0.1667, 0.8333, 0.4972], ["Ga", 0.0, 0.0, 0.4972], ["Ga", 0.1667, 0.3333, 0.4972], ["Ga", 0.3333, 0.6667, 0.4972], ["Ga", 0.3333, 0.1667, 0.4972], ["Ga", 0.5, 0.5, 0.4972], ["Ga", 0.6667, 0.8333, 0.4972], ["Ga", 0.5, 0.0, 0.4972], ["Ga", 0.6667, 0.3333, 0.4972], ["Ga", 0.8333, 0.6667, 0.4972], ["Ga", 0.8333, 0.1667, 0.4972], ["N", 0.1667, 0.6667, 0.4833], ["N", 0.3333, 1.0, 0.4833], ["N", 0.1667, 0.1667, 0.4833], ["N", 0.3333, 0.5, 0.4833], ["N", 0.5, 0.8333, 0.4833], ["N", 0.5, 0.3333, 0.4833], ["N", 0.6667, 0.6667, 0.4833], ["N", 0.8333, 1.0, 0.4833], ["N", 0.6667, 0.1667, 0.4833], ["N", 0.8333, 0.5, 0.4833], ["N", 0.0, 0.8333, 0.4833], ["N", 1.0, 0.3333, 0.4833], ["Ga", 0.1667, 0.6667, 0.4407], ["Ga", 0.3333, 1.0, 0.4407], ["Ga", 0.1667, 0.1667, 0.4407], ["Ga", 0.3333, 0.5, 0.4407], ["Ga", 0.5, 0.8333, 0.4407], ["Ga", 0.5, 0.3333, 0.4407], ["Ga", 0.6667, 0.6667, 0.4407], ["Ga", 0.8333, 1.0, 0.4407], ["Ga", 0.6667, 0.1667, 0.4407], ["Ga", 0.8333, 0.5, 0.4407], ["Ga", 0.0, 0.8333, 0.4407], ["Ga", 1.0, 0.3333, 0.4407], ["N", 0.0, 0.5, 0.4268], ["N", 0.1667, 0.8333, 0.4268], ["N", 0.0, 0.0, 0.4268], ["N", 0.1667, 0.3333, 0.4268], ["N", 0.3333, 0.6667, 0.4268], ["N", 0.3333, 0.1667, 0.4268], ["N", 0.5, 0.5, 0.4268], ["N", 0.6667, 0.8333, 0.4268], ["N", 0.5, 0.0, 0.4268], ["N", 0.6667, 0.3333, 0.4268], ["N", 0.8333, 0.6667, 0.4268], ["N", 0.8333, 0.1667, 0.4268], ["Ga", 0.0, 0.5, 0.3842], ["Ga", 0.1667, 0.8333, 0.3842], ["Ga", 0.0, 0.0, 0.3842], ["Ga", 0.1667, 0.3333, 0.3842], ["Ga", 0.3333, 0.6667, 0.3842], ["Ga", 0.3333, 0.1667, 0.3842], ["Ga", 0.5, 0.5, 0.3842], ["Ga", 0.6667, 0.8333, 0.3842], ["Ga", 0.5, 0.0, 0.3842], ["Ga", 0.6667, 0.3333, 0.3842], ["Ga", 0.8333, 0.6667, 0.3842], ["Ga", 0.8333, 0.1667, 0.3842], ["N", 0.1667, 0.6667, 0.3703], ["N", 0.3333, 1.0, 0.3703], ["N", 0.1667, 0.1667, 0.3703], ["N", 0.3333, 0.5, 0.3703], ["N", 0.5, 0.8333, 0.3703], ["N", 0.5, 0.3333, 0.3703], ["N", 0.6667, 0.6667, 0.3703], ["N", 0.8333, 1.0, 0.3703], ["N", 0.6667, 0.1667, 0.3703], ["N", 0.8333, 0.5, 0.3703], ["N", 0.0, 0.8333, 0.3703], ["N", 1.0, 0.3333, 0.3703], ["H", 0.3333, 1.0, 0.3481], ["H", 0.1667, 0.1667, 0.3481], ["H", 0.3333, 0.5, 0.3481], ["H", 0.5, 0.8333, 0.3481], ["H", 0.6667, 0.6667, 0.3481], ["H", 0.6667, 0.1667, 0.3481], ["H", 0.8333, 0.5, 0.3481], ["H", 0.0, 0.8333, 0.3481], ["H", 1.0, 0.3333, 0.3481], ["Ga", 0.9989, 0.502, 0.001], ["Ga", 0.1694, 0.8367, 0.9984], ["Ga", 0.0041, 0.0052, 0.0002], ["Ga", 0.1696, 0.3461, 0.9997], ["Ga", 0.339, 0.6785, 0.9997], ["Ga", 0.3357, 0.1661, 0.001], ["Ga", 0.4955, 0.4956, 0.0006], ["Ga", 0.6731, 0.8344, 0.0013], ["Ga", 0.5085, 0.0054, 0.001], ["Ga", 0.6739, 0.336, 0.0014], ["Ga", 0.8354, 0.6693, 0.0013], ["Ga", 0.8373, 0.1673, 0.9995], ["N", 0.168, 0.6695, 0.013], ["N", 0.3376, 0.9996, 0.014], ["N", 0.1711, 0.1763, 0.0129], ["N", 0.3362, 0.5095, 0.0137], ["N", 0.5078, 0.8383, 0.0148], ["N", 0.5031, 0.333, 0.0148], ["N", 0.6647, 0.6635, 0.0138], ["N", 0.8376, 0.0025, 0.0142], ["N", 0.6742, 0.17, 0.015], ["N", 0.8367, 0.505, 0.0154], ["N", 0.0039, 0.8379, 0.0137], ["N", 0.0008, 0.3358, 0.0139], ["Ga", 0.167, 0.6675, 0.056], ["Ga", 0.3339, 0.9995, 0.0563], ["Ga", 0.1674, 0.1684, 0.056], ["Ga", 0.3338, 0.5016, 0.0563], ["Ga", 0.5011, 0.8341, 0.0567], ["Ga", 0.5006, 0.3332, 0.0567], ["Ga", 0.6662, 0.666, 0.0565], ["Ga", 0.834, 0.0008, 0.0565], ["Ga", 0.6678, 0.167, 0.0568], ["Ga", 0.8337, 0.5005, 0.0571], ["Ga", 0.0011, 0.8341, 0.0562], ["Ga", 0.9998, 0.3333, 0.0564], ["N", 0.0, 0.5, 0.0704], ["N", 0.1667, 0.8333, 0.0704], ["N", 0.0, 0.0, 0.0704], ["N", 0.1667, 0.3333, 0.0704], ["N", 0.3333, 0.6667, 0.0704], ["N", 0.3333, 0.1667, 0.0704], ["N", 0.5, 0.5, 0.0704], ["N", 0.6667, 0.8333, 0.0704], ["N", 0.5, 0.0, 0.0704], ["N", 0.6667, 0.3333, 0.0704], ["N", 0.8333, 0.6667, 0.0704], ["N", 0.8333, 0.1667, 0.0704], ["Ga", 0.0, 0.5, 0.113], ["Ga", 0.1667, 0.8333, 0.113], ["Ga", 0.0, 0.0, 0.113], ["Ga", 0.1667, 0.3333, 0.113], ["Ga", 0.3333, 0.6667, 0.113], ["Ga", 0.3333, 0.1667, 0.113], ["Ga", 0.5, 0.5, 0.113], ["Ga", 0.6667, 0.8333, 0.113], ["Ga", 0.5, 0.0, 0.113], ["Ga", 0.6667, 0.3333, 0.113], ["Ga", 0.8333, 0.6667, 0.113], ["Ga", 0.8333, 0.1667, 0.113], ["N", 0.1667, 0.6667, 0.1269], ["N", 0.3333, 1.0, 0.1269], ["N", 0.1667, 0.1667, 0.1269], ["N", 0.3333, 0.5, 0.1269], ["N", 0.5, 0.8333, 0.1269], ["N", 0.5, 0.3333, 0.1269], ["N", 0.6667, 0.6667, 0.1269], ["N", 0.8333, 1.0, 0.1269], ["N", 0.6667, 0.1667, 0.1269], ["N", 0.8333, 0.5, 0.1269], ["N", 0.0, 0.8333, 0.1269], ["N", 1.0, 0.3333, 0.1269], ["Ga", 0.1667, 0.6667, 0.1694], ["Ga", 0.3333, 1.0, 0.1694], ["Ga", 0.1667, 0.1667, 0.1694], ["Ga", 0.3333, 0.5, 0.1694], ["Ga", 0.5, 0.8333, 0.1694], ["Ga", 0.5, 0.3333, 0.1694], ["Ga", 0.6667, 0.6667, 0.1694], ["Ga", 0.8333, 1.0, 0.1694], ["Ga", 0.6667, 0.1667, 0.1694], ["Ga", 0.8333, 0.5, 0.1694], ["Ga", 0.0, 0.8333, 0.1694], ["Ga", 1.0, 0.3333, 0.1694], ["N", 0.0, 0.5, 0.1834], ["N", 0.1667, 0.8333, 0.1834], ["N", 0.0, 0.0, 0.1834], ["N", 0.1667, 0.3333, 0.1834], ["N", 0.3333, 0.6667, 0.1834], ["N", 0.3333, 0.1667, 0.1834], ["N", 0.5, 0.5, 0.1834], ["N", 0.6667, 0.8333, 0.1834], ["N", 0.5, 0.0, 0.1834], ["N", 0.6667, 0.3333, 0.1834], ["N", 0.8333, 0.6667, 0.1834], ["N", 0.8333, 0.1667, 0.1834], ["Ga", 0.0, 0.5, 0.2259], ["Ga", 0.1667, 0.8333, 0.2259], ["Ga", 0.0, 0.0, 0.2259], ["Ga", 0.1667, 0.3333, 0.2259], ["Ga", 0.3333, 0.6667, 0.2259], ["Ga", 0.3333, 0.1667, 0.2259], ["Ga", 0.5, 0.5, 0.2259], ["Ga", 0.6667, 0.8333, 0.2259], ["Ga", 0.5, 0.0, 0.2259], ["Ga", 0.6667, 0.3333, 0.2259], ["Ga", 0.8333, 0.6667, 0.2259], ["Ga", 0.8333, 0.1667, 0.2259], ["N", 0.1667, 0.6667, 0.2398], ["N", 0.3333, 1.0, 0.2398], ["N", 0.1667, 0.1667, 0.2398], ["N", 0.3333, 0.5, 0.2398], ["N", 0.5, 0.8333, 0.2398], ["N", 0.5, 0.3333, 0.2398], ["N", 0.6667, 0.6667, 0.2398], ["N", 0.8333, 1.0, 0.2398], ["N", 0.6667, 0.1667, 0.2398], ["N", 0.8333, 0.5, 0.2398], ["N", 0.0, 0.8333, 0.2398], ["N", 1.0, 0.3333, 0.2398], ["H", 0.3333, 1.0, 0.262], ["H", 0.1667, 0.1667, 0.262], ["H", 0.3333, 0.5, 0.262], ["H", 0.5, 0.8333, 0.262], ["H", 0.6667, 0.6667, 0.262], ["H", 0.6667, 0.1667, 0.262], ["H", 0.8333, 0.5, 0.262], ["H", 0.0, 0.8333, 0.262], ["H", 1.0, 0.3333, 0.262], ["O", 0.5898, 0.233, 0.7122], ["Al", 0.19, 0.3568, 0.8265], ["O", 0.8277, 0.6591, 0.9611], ["O", 0.2015, 0.3174, 0.7596], ["Al", 0.2268, 0.2097, 0.6772], ["Hf", 0.2755, 0.8028, 0.927], ["O", 0.612, 0.4544, 0.8085], ["N", 0.1823, 0.6053, 0.9141], ["Al", 0.1967, 0.2239, 0.8832], ["O", 0.591, 0.0621, 0.7562], ["O", 0.7245, 0.5514, 0.7019], ["Al", 0.9058, 0.0378, 0.7225], ["O", 0.897, 0.2653, 0.7726], ["O", 0.1157, 0.7716, 0.8712], ["O", 0.1663, 0.4504, 0.704], ["Al", 0.1757, 0.0308, 0.938], ["Hf", 0.3471, 0.4611, 0.7246], ["Al", 0.4049, 0.184, 0.7205], ["N", 0.3077, 0.6269, 0.6526], ["O", 0.8942, 0.4218, 0.7092], ["N", 0.3032, 0.012, 0.7034], ["O", 0.3581, 0.2686, 0.8695], ["O", 0.608, 0.8195, 0.6495], ["N", 0.0767, 0.0549, 0.8635], ["Al", 0.0355, 0.2278, 0.7754], ["Al", 0.7096, 0.016, 0.8377], ["O", 0.4424, 0.4282, 0.9625], ["Al", 0.6849, 0.6914, 0.8427], ["N", 0.5248, 0.3558, 0.9119], ["Al", 0.5232, 0.6763, 0.7786], ["Hf", 0.836, 0.8136, 0.9317], ["Al", 0.1778, 0.6846, 0.6644], ["O", 0.8405, 0.682, 0.65], ["O", 0.6796, 0.8324, 0.9604], ["Hf", 0.4925, 0.192, 0.8852], ["O", 0.8472, 0.1719, 0.9584], ["O", 0.875, 0.5589, 0.9099], ["Al", 0.2706, 0.5572, 0.8863], ["O", 0.9712, 0.4958, 0.9608], ["O", 0.1663, 0.4863, 0.8159], ["O", 0.4033, 0.9645, 0.8009], ["O", 0.0513, 0.1921, 0.8127], ["O", 0.6071, 0.8374, 0.7565], ["O", 0.1632, 0.7165, 0.8143], ["O", 0.1619, 0.6926, 0.7024], ["O", 0.9912, 0.4854, 0.8633], ["O", 0.7813, 0.6815, 0.7569], ["N", 0.7168, 0.8668, 0.8594], ["O", 0.2879, 0.0019, 0.9113], ["Al", 0.8204, 0.7206, 0.7213], ["Al", 0.6257, 0.981, 0.6624], ["N", 0.1693, 0.2017, 0.9229], ["O", 0.5704, 0.9416, 0.699], ["Al", 0.9958, 0.8287, 0.6652], ["O", 0.0414, 0.1144, 0.6965], ["O", 0.7352, 0.42, 0.7561], ["Al", 0.1548, 0.4464, 0.6656], ["N", 0.4792, 0.4985, 0.7623], ["Al", 0.5033, 0.3098, 0.9486], ["Al", 0.7384, 0.4072, 0.7176], ["Al", 0.1729, 0.8456, 0.7188], ["O", 0.3026, 0.1404, 0.6503], ["O", 0.6675, 0.3799, 0.65], ["Al", 0.6303, 0.0987, 0.7196], ["Al", 0.5454, 0.8584, 0.9475], ["Al", 0.8937, 0.4278, 0.7726], ["Al", 0.2078, 0.6991, 0.7769], ["O", 0.8628, 0.0034, 0.9122], ["O", 0.3434, 0.1533, 0.9609], ["O", 0.6023, 0.3165, 0.8519], ["O", 0.3715, 0.5037, 0.9081], ["Al", 0.1521, 0.9426, 0.8806], ["Al", 0.6912, 0.1804, 0.9437], ["Al", 0.2931, 0.0081, 0.7791], ["Al", 0.8247, 0.5083, 0.9447], ["O", 0.6212, 0.7034, 0.8093], ["O", 0.564, 0.0188, 0.9616], ["Al", 0.1516, 0.1091, 0.8244], ["O", 0.9285, 0.0586, 0.7602], ["O", 0.9798, 0.3057, 0.9132], ["Al", 0.5188, 0.919, 0.7806], ["Al", 0.4749, 0.3742, 0.8388], ["N", 0.6778, 0.3335, 0.9602], ["Al", 0.7429, 0.4552, 0.8305], ["O", 0.1594, 0.3649, 0.8678], ["O", 0.5345, 0.5413, 0.6502], ["O", 0.785, 0.8598, 0.7115], ["N", 0.0704, 0.5526, 0.7587], ["N", 0.8034, 0.1134, 0.6525], ["Hf", 0.3215, 0.8607, 0.8394], ["Al", 0.9784, 0.1506, 0.934], ["Al", 0.6046, 0.8157, 0.7186], ["O", 0.488, 0.8491, 0.9118], ["Al", 0.9471, 0.6187, 0.8762], ["O", 0.1681, 0.996, 0.8025], ["O", 0.042, 0.5115, 0.6516], ["O", 0.0065, 0.0101, 0.96], ["Al", 0.3271, 0.0023, 0.665], ["O", 0.3182, 0.0158, 0.8585], ["N", 0.3586, 0.309, 0.7042], ["N", 0.1627, 0.835, 0.6511], ["O", 0.3688, 0.1757, 0.7603], ["O", 0.2248, 0.8547, 0.7563], ["O", 0.48, 0.001, 0.6491], ["Al", 0.6824, 0.5297, 0.6644], ["Al", 0.0463, 0.5362, 0.8243], ["Al", 0.7716, 0.0874, 0.7652], ["O", 0.9856, 0.9732, 0.6486], ["O", 0.5401, 0.9651, 0.8526], ["O", 0.8131, 0.6208, 0.8519], ["O", 0.6307, 0.1635, 0.9086], ["N", 0.1377, 0.2831, 0.6517], ["N", 0.4851, 0.6449, 0.7051], ["Al", 0.5399, 0.5154, 0.8977], ["O", 0.3667, 0.7055, 0.8638], ["Al", 0.0648, 0.5211, 0.7206], ["O", 0.3869, 0.7316, 0.7826], ["Al", 0.3493, 0.3203, 0.7769], ["Al", 0.9644, 0.1187, 0.6624], ["Al", 0.661, 0.5217, 0.7719], ["Al", 0.8899, 0.0066, 0.8737], ["Al", 0.2979, 0.3792, 0.9373], ["O", 0.1786, 0.8563, 0.9585], ["O", 0.3717, 0.7477, 0.9614], ["O", 0.027, 0.8872, 0.9132], ["Al", 0.0704, 0.4569, 0.9363], ["Al", 0.9697, 0.3217, 0.8746], ["O", 0.8596, 0.1501, 0.8599], ["N", 0.3148, 0.2999, 0.8164], ["O", 0.6779, 0.6797, 0.9098], ["O", 0.6887, 0.0118, 0.8005], ["Al", 0.4795, 0.6564, 0.6663], ["O", 0.9954, 0.8072, 0.7047], ["O", 0.7954, 0.1113, 0.7241], ["N", 0.8755, 0.4547, 0.8103], ["O", 0.1699, 0.3988, 0.9595], ["Al", 0.5414, 0.8352, 0.8756], ["O", 0.5393, 0.5392, 0.8594]]}, "definitions": "The barrier for holes is the channel's valence edge less the insulator's, and that for electrons is the insulator's conduction edge less the channel's. By our own rule, the glass's valence edge passes over one filled level for every 20 anions, which in oxides usually puts it 0.2 to 0.7 eV under the highest, and with nitrogen can put it further. Its conduction edge passes over up to as many empty levels that are spread over fewer than ten atoms.", "run_times": ["r²SCAN and HSE06 on the channel's crystal (4 atoms): 11 s on 16 vCPUs (Intel Xeon).", "melt, quench and vibrations of the glass with PET-MAD, 6 runs (123 atoms): 1,410 to 1,506 s each on 4 vCPUs (Intel Xeon).", "r²SCAN relaxation of the glass in the DFT code, 6 runs (123 atoms): 145 to 904 s each on 16 vCPUs (AMD EPYC, Intel Xeon).", "levels of the glass in the DFT code, once with HSE06 and twice with dielectric-dependent PBE0, 6 runs (123 atoms): 229 to 490 s each on 16 vCPUs (AMD EPYC, Intel Xeon).", "melt and quench of the insulator on the channel with PET-MAD, 10 runs (306 atoms): 625 to 2,075 s each on 16 vCPUs (AMD EPYC, Intel Xeon).", "r²SCAN relaxation of the stack in the DFT code, 10 runs (396 atoms): 451 to 1,004 s each on 16 vCPUs (Intel Xeon)."]}